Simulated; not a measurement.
{"formula": "CdZn4S5", "space_group": "P3m1", "property": "refractive index and optical absorption", "method": {"name": "r²SCAN by independent particles, moved to HSE06's gap, without excitons, local fields, phonons or spin–orbit coupling", "program": "dft", "known_error": "In our tests on 54 crystals with direct gaps over 1.2 eV, it missed the refractive index measured below the gap by 3% on average, while Abbe numbers were about a quarter too high, and absorption near the edge was often only half the measured."}, "notes": ["The onsets share the error of HSE06's gap. In our tests on 150 semiconductors to which it gave 1 to 4 eV, HSE06 missed the measured gap by 0.3 eV on average, and was up to about 1 eV too narrow in ionic ones.", "The remaining notes are on the crystal's structure and ground state.", "The gap in r²SCAN is typically 20 to 30% too narrow, by our tests."], "values": {"refractive_index_at_long_wavelengths": 2.29, "electronic_permittivity": 5.25, "refractive_index_at_589_nm": 2.4, "refractive_index_at_589_nm_by_polarisation": {"across c": 2.38, "along c": 2.43}, "birefringence_at_long_wavelengths": 0.04, "birefringence_at_589_nm": 0.045, "abbe_number": null, "onset_of_direct_absorption_at_1_per_μm_eV": 2.83, "onset_above_band_gap_eV": 0.27, "onset_of_direct_absorption_at_10_per_μm_eV": 4.33, "direct_absorption_at_589_nm_per_μm": 0, "efficiency_of_an_ideal_solar_cell_0.5_μm_thick_by_direct_absorption_percent": 7.8}, "measured": ["Measured on Cd0.2Zn0.8S (alloy): electronic permittivity 5.1 (infrared reflection)."], "structure": {"cell": {"a": 3.864, "c": 31.972}, "sites": [["Cd", "1a", 0, 0, 0], ["Cd", "1a", 0, 0, 0.2094], ["Zn", "1a", 0, 0, 0.4092], ["Zn", "1a", 0, 0, 0.6029], ["Zn", "1a", 0, 0, 0.7966], ["Zn", "1b", "1/3", "2/3", 0.1027], ["Zn", "1b", "1/3", "2/3", 0.3123], ["Zn", "1b", "1/3", "2/3", 0.506], ["Zn", "1b", "1/3", "2/3", 0.6998], ["Zn", "1b", "1/3", "2/3", 0.8932], ["S", "1a", 0, 0, 0.0791], ["S", "1a", 0, 0, 0.2885], ["S", "1a", 0, 0, 0.4822], ["S", "1a", 0, 0, 0.676], ["S", "1a", 0, 0, 0.8697], ["S", "1b", "1/3", "2/3", 0.1754], ["S", "1b", "1/3", "2/3", 0.3854], ["S", "1b", "1/3", "2/3", 0.5791], ["S", "1b", "1/3", "2/3", 0.7728], ["S", "1b", "1/3", "2/3", 0.9659]], "relaxed_in": "r²SCAN", "starting_structure": "a calculated one from the Materials Project"}, "ground_state": {"method": "r²SCAN", "program": "dft", "energy_above_hull_meV_per_atom": 23, "magnetic_order": "none"}, "notes_on_the_results": {"notes": ["Every transition is moved up by 0.60 eV, which makes the least direct gap 2.57 eV, as in HSE06. That is also its band gap.", "The transition across r²SCAN's least direct gap, at Γ, is allowed: its Kane energy 2|p|²/m is 1.49 eV, as a mean over polarisations (2.2 across c and 0.00 along c). That is summed over the 2 transitions within about 0.03 eV of the lowest.", "Some polarisation reaches 1 per μm at 2.64 eV, and at 2.99 eV all of them do, a spread of 0.35 eV. By axis, it is first reached at 2.64 eV across c and 2.99 eV along c. In between, the strongest absorption falls back to 1.1 per μm, at 2.76 eV.", "Up to 10 eV, the mean ε₂, smoothed, has peaks of 10 at 6.9 eV and 9.8 at 7.9 eV.", "The mean index rises by 0.1065 from 656 to 486 nm, for an Abbe number of 13.1, which doesn't count, since the crystal absorbs at or near those wavelengths.", "Sunlight (AM1.5G) offers 5.4 mA/cm² above the band gap of 2.57 eV, of which a film 500 nm thick on a mirror, with no reflection at its front, absorbs 3.7. With only the radiative loss of a perfect absorber with that gap, a film's efficiency would be 7.8%."]}, "run_times": {"this_property": ["HSE06 single point (20 atoms, 36 k-points): 25 s on 16 vCPUs (AMD EPYC).", "r²SCAN single point with independent-particle optics, 2 runs (20 atoms, 49 k-points): 28 s (1 k-point for the optics, 33 empty bands) and 12 min (79 empty bands) on 4 vCPUs (AMD EPYC).", "Together these used 57 vCPU-minutes."]}}